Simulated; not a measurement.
{"formula": "Al2Se3", "space_group": "Cc", "property": "point defect", "of": {"defect": "interstitial Se"}, "method": {"name": "r²SCAN+rVV10 supercell at one k-point, searched from several starting structures in PBEsol, corrected for its size, and set against HSE06's band edges", "program": "VASP 6.6.1, with our DFT code for the band edges and the permittivity, and pydefect 0.10.1 for the correction"}, "notes": ["Charges from +2 to −2 were calculated, in a supercell of 50 atoms whose images lie 10.8 Å apart. There, at one mean-value k-point, away from Γ, VASP relaxed 19 defect structures with PBEsol, and then, with r²SCAN+rVV10, the best at each charge that the defect held. A relaxation stops, often at its first step in the second functional, once it is predicted to gain under 4 meV more in the first or 8 meV in the second, and that gain is counted. One that runs out of steps may have up to 50 meV left. The size correction (after Kumagai and Oba) uses a static permittivity of 7.6 to 8.9 by axis.", "The remaining notes are on the crystal's structure and ground state.", "A crystal with this formula and space group has been made, but this one began from another, predicted structure, and needn't have the same arrangement of atoms.", "The gap in r²SCAN+rVV10 is typically 20 to 30% too narrow, by our tests."], "caution": "The crystal's structure or ground state is in some doubt; see the notes after the results.", "structure": {"cell": {"a": 6.68, "b": 11.725, "c": 6.656, "beta": 108.64}, "sites": [["Al", "4a", 0, 0.0847, 0], ["Al", "4a", 0.0314, 0.2525, 0.5026], ["Se", "4a", 0.1352, 0.4152, 0.3644], ["Se", "4a", 0.1457, 0.2542, 0.8877], ["Se", "4a", 0.1586, 0.0792, 0.3837]], "relaxed_in": "r²SCAN+rVV10", "starting_structure": "a calculated one from the Alexandria database"}, "values": {"host_band_gap_eV": 2.97, "stable_charges": [2, 0, -2], "transition_levels": [{"charges": "+2/0", "above_valence_band_eV": 0.41, "below_conduction_band_eV": 2.56}, {"charges": "0/-2", "above_valence_band_eV": 2.47, "below_conduction_band_eV": 0.5}], "formation_energy_with_fermi_level_at_valence_band_top_eV": {"+2": 0.51, "+1": 1.02, "0": 1.33, "-1": 4.15, "-2": 6.26}, "formation_energy_with_fermi_level_in_mid_gap_eV": 1.33, "growth_for_these_energies": {"favours_the_defect": "most", "chemical_potentials_from_elements_at_0_K_eV": {"Se": 0.0}, "in_equilibrium_with": ["elemental Se"]}, "opposite_growth": {"chemical_potentials_from_elements_at_0_K_eV": {"Se": -1.65}, "in_equilibrium_with": ["elemental Al"], "adds_to_formation_energy_eV": 1.65}, "capture_of_a_carrier": {"charge_before": -2, "captures": "hole", "zero_phonon_line_eV": 2.11, "relaxation_energy_eV": 0.7, "mean_phonon_energy_meV": null, "huang_rhys_factor": null, "classical_barrier_to_nonradiative_capture_eV": null, "emission_peak_if_radiative_eV": 1.41, "emission_width_at_300_K_eV": 0.46}}, "ground_state": {"method": "r²SCAN+rVV10", "program": "our DFT code", "energy_above_hull_meV_per_atom": 5, "magnetic_order": "none"}, "notes_on_the_results": {"notes": ["Aligned by the mean electrostatic potential, HSE06's valence-band top lies 0.35 eV below r²SCAN+rVV10's, and its conduction-band bottom 0.14 eV above r²SCAN+rVV10's, whose gap is 2.48 eV with the supercell's settings. Unless it is said below, a deep level stays put while those edges move, so its depth changes by that edge's shift.", "The level (+2/0) takes more than one electron at once (negative U), and there the charge +1 lies 0.10 eV higher. The level (0/−2) takes more than one electron at once (negative U), and there the charge −1 lies 0.36 eV higher.", "At a charge of −2, it has 3 Al at 2.40 Å, and 3 Se atoms have moved 0.6 to 0.8 Å away from it. At a charge of 0, it has 2 Se at 2.49 to 2.79 Å and 2 Al at 2.51 to 2.54 Å, and one Se atom has moved 1.1 Å away from it. At a charge of +2, it has 3 Se at 2.48 to 2.65 Å.", "At a charge of −2 the defect can capture a hole from the valence-band top, which frees 2.11 eV. The atoms then rearrange, by 53.7 amu^½ Å in mass-weighted distance, and give 0.70 eV to phonons, so the emission peaks at 1.41 eV. Of that relaxation, 0.12 eV is the correction for the cell's size, mostly for the ions' polarisation beyond it. The motion and its forces are only those within the cell. An atom moves by 1.5 Å or more, so that distance is too long if a like site lies nearer. By the forces that set off that motion, the phonons' mean energy is 21 meV, and so the Huang–Rhys factor is 34. That makes the band 0.28 eV wide at half its height in the cold, and 0.46 eV at 300 K. The two states' parabolas cross 0.72 eV up, which is the classical barrier to capture without light. Any error in HSE06's gap passes into these energies. This capture is at the level (−1/−2), 2.11 eV above the valence-band top and 0.86 eV below the conduction-band bottom. That isn't among the levels above, since the state at a charge of −1 misses being stable by 0.36 eV where it comes nearest. In that state, with one unpaired electron and 68% of the atoms' spin on two Al and three Se, it has 2 Se at 2.47 to 2.83 Å and 2 Al at 2.49 Å, and one Se atom has moved 1.1 Å away from it. One pair of parabolas doesn't describe so long a move, so the phonons' energy, the Huang–Rhys factor and the barrier can't be trusted. In our tests in GaN, this method's emission peaks were 0.15 to 0.9 eV too low.", "Each charge's spin was chosen at a k-point that splits degenerate levels, and in PBEsol unless another came close there, so a higher one may be the true one. Only its likeliest places were calculated, so a lower one may have been missed. Only the nearest neighbours are listed, so longer bonds may be left out. HSE06 often makes so wide a gap too narrow, by a few tenths of an eV or, in the widest, by over 2 eV, so levels may lie further from one edge or both than is given, and one just inside the true gap may be missed. The edges' error also passes into the formation energies of charged states, and of those with a shallow or localised carrier.", "The remaining notes are on the crystal's structure and ground state.", "The crystal lies 5 meV per atom above another structure of this formula, one built by analogy with a form of GaCrSe₃, in space group Pnma."], "on_the_method": {"known_error": "This sort of defect wasn't checked systematically, but donors' levels deeper than 0.1 eV were 0.4 eV from measured ones on average, and anion vacancies' 0.6 eV; formation energies were 0.5 eV off for Schottky and Frenkel pairs, nearly all in halides, and a like calculation of neutral oxygen vacancies was 0.8 eV off."}}, "run_times": {"this_property": ["Our DFT code, r²SCAN single point, 2 runs (10 atoms): 12 s (36 k-points) and 28 s (180 k-points) on 4 vCPUs (AMD EPYC).", "Our DFT code, r²SCAN single point with band energies (10 atoms, 36 k-points, bands at 97 k-points): 10 s on 16 vCPUs (AMD EPYC).", "Our DFT code, r²SCAN single point with band energies, 2 runs (10 atoms): 12 s (36 k-points, bands at 11 k-points) and 21 s (80 k-points, bands at 4 k-points) on 4 vCPUs.", "Our DFT code, HSE06 single point (10 atoms, 36 k-points): 47 s on 16 vCPUs (Intel Xeon).", "Our DFT code, r²SCAN DFPT Γ-point phonons, permittivity and Born charges with their ground state (10 atoms, 4×4×4 k-mesh, further k-points of its own for the field's response): 72 s on 16 vCPUs (Intel Xeon).", "pydefect, finite-size charge corrections, 28 runs: 2 to 4 s each on 4 vCPUs (AMD EPYC), summing to 69 s.", "Its runs, timed or not, include those on the perfect crystal, and any on an element, but not those behind its hull of competing phases."]}}